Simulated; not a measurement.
{"formula": "CsSr(CO3)2", "space_group": "C2/c", "property": "orbital make-up of the electronic states", "method": {"name": "r²SCAN, with Löwdin's projections of the states", "program": "our DFT code", "known_error": "In our tests on 61 crystals, our DFT code and VASP agreed within 0.05 eV on a centre and 1 point on a share nine times in ten, but another choice of orbitals often changes a share by 10 to 60% of itself, and typically moves a centre by 0.1 eV, or by 0.3 for an early metal's d and 0.7 for a metal's p."}, "notes": ["Our DFT code projects the states on free atoms' orbitals, made orthogonal by Löwdin's method, and our own script averages over energy, so counts and shares are approximate.", "A shell's centre is the mean energy of the middle 80% of its filled states, over all its element's atoms, and its marks are the means around their 10% and 90% points. Its count includes its share of the bonds, so a formally empty shell has one too.", "What a shell has below the lowest energy that is counted, as in the 2s bands of N, O and F, is left out, so its count can be short.", "Energies are from the Fermi level, and states are counted down to −12 eV, or −17 for Cs 5p. A shell may have gaps between its marks, so its centre is a mean and needn't be a level. Weight in a distant band can pull a mark far out, and the centre too.", "Densities of states are of both spins, and are converged to about 5%, except beside narrow peaks and in dips. Those at the Fermi level are averaged over about 0.1 eV, so beside a steep edge they take in its tail.", "The empty d shell of Cs isn't projected on, though those of Ca, Sr and Ba are. So the other atoms' figures take in part of that weight, and can read up to about a fifth higher than they would beside one of those three.", "The rest of the states lies in shells that aren't named, such as most elements' outer s, or in no orbital, as between the atoms. Most metals' empty p shells aren't projected on, so their neighbours' counts and shares take in part of that weight.", "The empty d shell of Sr is projected on for the shares, and not for the counts.", "The d shell of Sr is wide enough to take in part of the neighbours' states, so its weight at the Fermi level can be too high.", "These states are calculated without spin–orbit coupling, which would split Cs 5p.", "The remaining notes are on the crystal's structure and ground state.", "r²SCAN can give a metal moments that are too large, or that the real one lacks, and can choose the wrong order."], "caution": "The crystal's structure or ground state is in some doubt; see the notes after the results.", "structure": {"cell": {"a": 9.364, "b": 10.197, "c": 7.61, "beta": 112.64}, "sites": [["Cs", "4e", 0, 0.1195, 0.25], ["Sr", "4e", 0, 0.6088, 0.25], ["C", "8f", 0.2264, 0.3822, 0.2486], ["O", "8f", 0.0946, 0.3809, 0.1077], ["O", "8f", 0.1793, 0.2124, 0.7256], ["O", "8f", 0.2413, 0.0207, 0.637]], "relaxed_in": "r²SCAN", "starting_structure": "a calculated one from the Alexandria database"}, "values": {"filled_shells": {"Cs 5p": {"electrons_per_atom": 6.0, "centre_eV": -6.29, "lower_mark_eV": -6.9, "upper_mark_eV": -5.2}, "C 2p": {"electrons_per_atom": 1.3, "centre_eV": -5.92, "lower_mark_eV": -6.8, "upper_mark_eV": -5.2}, "O 2p": {"electrons_per_atom": 4.7, "centre_eV": -3.15, "lower_mark_eV": -6.9, "upper_mark_eV": -1.0}}, "states_at_the_fermi_level_per_eV_per_atom": 0.45, "mean_states_per_eV_per_atom_in_ranges_from_the_fermi_level": {"−1.5 to 0 eV": 0.45, "−0.3 to 0 eV": 0.32, "0 to 0.3 eV": 0.34, "0 to 1.5 eV": 0.069}, "shares_at_the_fermi_level_percent": {"O 2p": 97, "Sr 4d": 2, "the rest": 1}, "states_at_the_fermi_level_per_eV_per_atom_of_its_element": {"Sr 4d": 0.086, "C 2p": 0.001, "O 2p": 0.73}}, "ground_state": {"method": "r²SCAN", "program": "our DFT code", "energy_above_hull_meV_per_atom": 70, "magnetic_order": "ferromagnetic", "kind_of_order_is_decided_in_this_method": false}, "notes_on_the_results": {"notes": ["Within 1.5 eV of the Fermi level the density of states, per eV and atom and averaged over about 0.1 eV, is highest (1.75) at the lower end of that range. Within 1.5 eV of the Fermi level it is lowest (0.000) at the upper end of that range.", "The remaining notes are on the crystal's structure and ground state.", "The magnetic order is undecided, since a rougher run with opposed spins, which are slight within the atomic spheres, ended near or below parallel spins and wasn't followed up.", "The crystal's carriers and moments are those of holes in its anions' p bands. A functional without exact exchange spreads such holes too far, and so can a hybrid on the same symmetric structure. A real crystal would probably trap them, on single anions or in bonds between two, and not be a magnetic metal."]}, "run_times": {"this_property": ["Our DFT code, r²SCAN single point with density of states, 2 runs (20 atoms, 180 k-points, 10×10×10 k-mesh for the density of states, spin-polarised): 3.2 to 6.5 min each on 16 vCPUs (Intel Xeon).", "Of these, the runs added for the analysis of the shells (methods run: r²SCAN) used 51 vCPU-minutes.", "Of these, the runs added for the analysis of the Fermi level (methods run: r²SCAN) used 1.7 vCPU-hours.", "A calculation may also rest on runs that weren't added for it."]}}